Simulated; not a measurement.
{"formula": "Ba2NiSn6", "space_group": "P-3m1", "property": "electric field gradients and quadrupole couplings", "method": {"name": "r²SCAN", "program": "our DFT code", "known_error": "In our tests on 74 crystals, 83 quadrupole couplings of various elements lay typically 10% from the measured ones, and within 25% four times in five, though small ones can be far off."}, "notes": ["The gradients are for atoms at rest. Vzz is the tensor's principal value of largest size. A coupling is the size of eQVzz/h, for the isotope's tabulated quadrupole moment Q (Stone, IAEA, INDC(NDS)-0833, 2021).", "Spin–orbit coupling is left out, which can move the gradients at and beside Sn. In our tests it moved some heavy elements' by next to nothing, and Bi's in Bi₂Se₃ by over half.", "The gradient at Ni is less sure than the known error says. In our repeats of gradients over 0.3 × 10²¹ V/m² that passed our other checks, our DFT code's and VASP's sizes differed by over a quarter at 17 of 48 sites of Ni and 12 of 44 of Ir, against 4% of all others.", "The remaining notes are on the crystal's structure and ground state.", "r²SCAN puts grey tin, the reference for Sn, about 0.1 eV per atom too far below white tin, the metal (against the real difference in Mehl et al., arXiv:2010.07168). So a metal's formation energy can be about 0.1 eV too high for each Sn atom, as our fit to measured intermetallics also finds, with a wide scatter. That changes its energy above the hull only where elemental Sn is a competing phase."], "caution": "Some of these results are doubtful; see the notes after them.", "structure": {"cell": {"a": 7.184, "c": 5.889}, "sites": [["Ba", "2d", "1/3", "2/3", 0.193], ["Ni", "1a", 0, 0, 0], ["Sn", "6i", 0.1524, 0.8476, 0.7014]], "relaxed_in": "r²SCAN", "starting_structure": "a calculated one from the Alexandria database"}, "values": {"sites": {"Ba": {"Vzz_1e21_V_per_m2": 0.43, "asymmetry": 0.0, "Vzz_axis": "along c", "isotope": "137Ba", "quadrupole_coupling_size_MHz": 2.46, "highest_NQR_line_MHz": 1.23}, "Ni": {"Vzz_1e21_V_per_m2": -2.32, "asymmetry": 0.0, "isotope": "61Ni", "quadrupole_coupling_size_MHz": 9.09, "highest_NQR_line_MHz": 4.54}, "Sn": {"Vzz_1e21_V_per_m2": -8.86, "asymmetry": 0.22}}}, "ground_state": {"method": "r²SCAN", "program": "our DFT code", "energy_above_hull_meV_per_atom": 40, "magnetic_order": "none"}, "notes_on_the_results": {"notes": ["At Ba, a coarser mesh of k-points changes the gradient by 7%.", "At Ni and Sn, a coarser mesh of k-points may change the gradient by up to a quarter, or by 0.04 × 10²¹ V/m² where it is small."]}, "run_times": {"this_property": ["Our DFT code, r²SCAN single point with electric field gradients, 2 runs (9 atoms): 14 s (825 k-points) and 20 s (1,944 k-points) on 16 vCPUs (AMD EPYC)."]}}